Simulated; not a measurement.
{"film": "amorphous Ga–Zn oxide (Ga:Zn = 5:1)", "defect": "one H in an oxygen vacancy", "method": "Plane-wave PAW DFT in VASP 6.6.1, with the potentials In_d, Ga_d_GW, Zn, O and H, at 450 eV, in a periodic amorphous cell of about 72 metal atoms, made self-consistent at the one k-point (¼, ¼, ¼). Each run begins with a rough one in PBEsol, which in a charged cell gives a BRMIX warning, as it starts from neutral atoms. Every run is a single point at a structure that r²SCAN relaxed in our DFT code, in a cell that a learned potential had quenched. A defect's structure is a minimum from a search about one site. It needn't be the lowest there, nor its charge the stable one. The cell has one defect for about 100 O, and a uniform background cancels any charge. Its O are matched to the perfect film's by the least movement, which also names any vacant site, and a distance from the defect is from the nearest of that site and its H. r²SCAN and LAK are meta-GGAs, and HSE06 is a screened hybrid. A shift is a core electron's binding energy, as XPS sees it, less its element's mean in the perfect cell. An initial-state shift has no hole, and is that of the depth of r²SCAN's 1s level, for the metals too. A shift with the hole comes from the cost in total energy of taking an electron from one atom's O 1s, In 3d, Ga 2p or Zn 2p shell and out of the cell, while the valence electrons relax, without spin, and the atoms and the other core electrons are held. That cost less the 1s level's depth is set against its mean over eight O, or two atoms of that metal, drawn at random from the perfect cell, and the difference is added to the initial-state shift. A defect's cell is aligned with the perfect one on the levels of the half of the atoms that lie furthest from the defect. The atoms described are any hydroxyl's O, the nearest metal to any H on metal and, where electrons are trapped, the nearby metal or pair of metals whose spheres gain most s electrons in r²SCAN. Beside an H, those must also match the metals that hold the electrons in our DFT code. If that leaves no O or no metal, the most changed one is added, which is that within 4 Å whose 1s level the defect moves most, up or down. In, Ga and Zn count as bonded to O within 2.65, 2.35 and 2.5 Å, and to H within 2.45, 2.2 and 2.25, and H to O within 1.3.", "film's_making": "The film is modelled by 8 cubic, periodic and stoichiometric cells of 174 atoms, with no surface and no hydrogen of their own. A learned potential cooled each from a melt, at 10 K/ps from 1,900 to 700 K, at no pressure. r²SCAN relaxed the cells to zero pressure, though a cube keeps a shear stress of about 1 GPa, and aged them: it put a vacancy (neutral, and +2) or a proton at each O, or a hydride beside each metal atom, relaxed, undid that and relaxed again, and kept any form that was over 0.04 eV lower with no O–O or metal–metal bond. A wider search can still find lower ones. A sputtered or ALD film isn't made so, and its structure may differ.", "known_errors": "An initial-state shift can have the wrong sign beside a defect: in our first 450 or so defects, r²SCAN's hole added 0.4 to 1.0 eV at a hydroxyl, and took 0.3 to 1.0 eV from a metal with trapped electrons, 0.2 ± 0.1 from a hydride's metal and 0.1 ± 0.2 from an O beside a vacancy. Beside a charged defect that was alone, with no free carriers, the shifts would be roughly 0.2 eV higher for each positive charge and lower for each negative one, which can be 100% of them, and that isn't added. The few drawn atoms leave the zero of the shifts with a hole unsure by about 0.04 eV, or 8% of a shift of 0.5 eV. In five defects' cells, a cutoff of 600 eV or four k-points moved r²SCAN's shifts by at most 0.01 eV, or 2% of their mean size. Between gases, such shifts were within about 5% of those of PySCF with all electrons, though each metal had only two or three gases. No larger cell was tried, and no second code has repeated a film.", "lab_check": "Against hydroxyls' measured O 1s shifts in eight crystalline hydroxides and oxyhydroxides, r²SCAN's were 14% (0.16 eV) off on average, mostly too small, which passes our bar of 25%. LAK's and HSE06's were 12% off. In amorphous InGaZnO₄, ZnGa₂O₄ and ZnAl₂O₄, seven separations of O 1s from a metal's line, less the same in that metal's own oxide, were 92% (0.23 eV) off in r²SCAN, which misses that bar, though the sources themselves scatter by 0.1 to 0.3 eV. The shifts of metal–metal bonds in GaSe and InSe had the right sign and were 33% too small, but are too few for a test. No shift at a vacancy or a hydride was checked.", "series": "XPS shifts: single H atoms in oxygen vacancies in amorphous Ga–Zn oxide (Ga:Zn = 5:1)", "cell": {"name": "cell 6, site 141", "atoms_with_no_defect": "Ga60 Zn12 O102", "side_Å": 12.78, "film's_density_g/cm³": 5.2}, "charge": "+1", "hydrogen_is": "H on metal", "metals_about_the_vacant_site_in_the_perfect_film": "Ga2Zn", "atoms_within_4_Å_of_the_defect_or_described_below,_by_their_numbers_in_this_cell,_xyz_in_Å": "the vacant site: -0.11 -0.22 -0.01; H 173: 0.00 0.00 0.00; Ga 44: -1.30 0.81 -0.31; Zn 66: 2.06 0.42 -0.22; O 72: 1.98 -1.50 -0.50; O 105: 1.39 1.97 -1.19; O 135: -2.80 -0.02 0.38; O 149: 0.27 -1.11 2.58; Ga 48: -0.42 -2.48 1.62; Ga 57: 0.74 -2.48 -1.48; O 170: -1.54 1.15 -2.12; O 107: -0.66 -1.74 -2.44; O 108: -1.77 2.27 0.69; O 77: -0.21 -3.24 -0.05; Ga 18: -0.52 -0.05 -3.14; O 91: 2.70 0.94 1.67; O 125: -2.23 -2.29 1.54; O 151: 1.29 0.16 -3.11; Ga 42: -3.33 -1.69 -0.18; Ga 14: 1.40 3.34 0.00; O 74: 0.86 3.22 1.75; Ga 53: -3.21 1.16 1.79; Ga 49: -0.46 0.10 3.85", "atoms": [{"line": "O 1s of atom 149", "is": "the most changed O within 4 Å", "neighbours_(and_how_many_O_each_metal_has)": "Ga at 1.81 Å (4 O), Ga at 1.90 Å (4 O), Zn at 1.93 Å (3 O)", "from_the_defect_Å": 2.77, "in_the_perfect_film": "Ga at 1.81 Å (4 O), Ga at 1.85 Å (4 O), Zn at 1.90 Å (4 O)", "moved_from_there_Å": 0.21, "initial-state_shift_in_r²SCAN_eV": 0.61, "of_which_the_change_from_the_perfect_film_eV": 0.51, "shift_with_the_hole_eV": {"r²SCAN": 0.64, "LAK": 0.66, "HSE06": 0.68}}, {"line": "Ga 2p of atom 44", "is": "the nearest metal to an H on metal", "neighbours": "O at 1.83, 1.85 and 1.86 Å; H at 1.56 Å; nearest metal Ga at 2.87 Å", "from_the_defect_Å": 1.56, "in_the_perfect_film": "O at 1.81, 1.81, 1.83 and 1.85 Å; nearest metal Ga at 2.87 Å", "moved_from_there_Å": 0.22, "initial-state_shift_in_r²SCAN_eV": -0.09, "of_which_the_change_from_the_perfect_film_eV": 0.28, "shift_with_the_hole_eV": {"r²SCAN": -0.19, "LAK": -0.24, "HSE06": -0.21}}], "other_atoms_within_4_Å": {"columns": "the atom (and its neighbours), its distance from the defect in Å, its initial-state shift in r²SCAN, and the change in that from the perfect film, in eV", "rows": ["Zn 66 (4 O and 1 H, was 5 O) 2.11 0.35 0.56", "O 72 (Ga2Zn) 2.51 0.38 0.43", "O 105 (Ga2Zn) 2.69 -0.05 0.17", "O 135 (Ga3) 2.72 -0.26 0.05", "Ga 48 (4 O) 2.81 0.60 0.55", "Ga 57 (4 O) 2.83 0.35 0.09", "O 170 (Ga3) 2.86 0.42 -0.07", "O 107 (Ga3) 2.92 0.63 0.12", "O 108 (Ga3) 2.96 -0.29 0.02", "O 77 (Ga3) 3.02 0.39 0.12", "Ga 18 (4 O) 3.16 0.10 -0.01", "O 91 (Ga2Zn) 3.31 0.11 0.22", "O 125 (Ga3) 3.34 0.01 0.00", "O 151 (Ga3) 3.37 -0.29 0.04", "Ga 42 (5 O) 3.54 -0.04 0.07", "Ga 14 (4 O) 3.62 0.23 0.04", "O 74 (Ga2Zn) 3.76 0.09 0.10", "Ga 53 (5 O) 3.84 -0.07 -0.08", "Ga 49 (4 O) 3.88 0.24 0.14"]}, "initial-state_shifts_in_r²SCAN_of_the_cell's_101_O": {"mean_change_from_the_perfect_film_of_the_12_within_4_Å_eV": 0.14, "greatest_eV": {"here": 1.27, "at_the_same_sites_in_the_perfect_film": 1.24}, "number_over_+0.8_eV": {"here": 7, "at_the_same_sites_in_the_perfect_film": 4}}, "rough_addition_to_the_shifts_beside_the_defect_if_it_were_alone,_with_no_background_or_free_carriers,_as_a_point_charge_in_the_film's_calculated_static_permittivity_eV": 0.24, "mean_seconds_for_one_hole_on_16_vCPUs,_with_the_last_two_starting_from_r²SCAN's_orbitals": {"the start in PBEsol": 229, "r²SCAN": 250, "LAK": 290, "HSE06": 2580}, "run_times": ["r²SCAN ground state, with core levels and field gradients, in VASP, 2 runs (174 atoms): 408 to 1,345 s each on 16 vCPUs (AMD EPYC).", "single points with a core hole in r²SCAN, then LAK, then HSE06, in VASP, 2 runs (174 atoms): 3,227 to 3,476 s each on 16 vCPUs (AMD EPYC, Intel Xeon).", "LAK ground state, with core levels and field gradients, in VASP (174 atoms): 489 s on 16 vCPUs (AMD EPYC).", "HSE06 ground state, with core levels and field gradients, in VASP (174 atoms): 2,464 s on 16 vCPUs (AMD EPYC)."]}